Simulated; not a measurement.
{"formula": "Nb6MnIn", "space_group": "Pm-3", "property": "relaxed structure and formation energy", "method": {"name": "r²SCAN", "program": "dft", "known_error": "On magnetic metals in our tests, it missed measured formation enthalpies by 0.08 eV per atom and volumes by 2% on average. Its competing phases and elements may have used any of our builds. Put on one zero, their energies agreed within 0.13 meV per atom in nine of ten, but about one magnetic run in fifty ended in another state."}, "notes": ["A learned potential took the relaxation's first steps, and DFT finished it. No distortion of lower symmetry was looked for, except any that an order of spins or orbitals brings, so the crystal may be unstable against one.", "The hull is built from a list of measured and predicted phases of these elements, in the same method. Most of those were relaxed by a learned potential and then loosely by DFT, which in a few left the potential's cell as it was.", "In our tests the cohesive energies of 22 transition metals missed by 0.4 eV per atom on average, and a compound carries its elements' errors in proportion.", "The states at the Fermi level are averaged over about 0.1 eV.", "Our list of phases has no other structure of this formula, so none was compared.", "r²SCAN can give a metal moments that are too large, or that the real one lacks, and can choose the wrong order."], "values": {"formation_energy_eV_per_atom": -0.041, "energy_above_hull_meV_per_atom": 9, "cohesive_energy_eV_per_atom": 5.57, "band_gap_eV": 0.0, "states_at_fermi_level_per_eV_per_atom": 0.62, "unenhanced_sommerfeld_coefficient_mJ_per_K2_per_mol_of_atoms": 1.45, "density_g_per_cm3": 8.4, "volume_Å3_per_atom": 17.97, "magnetic_order": "ferrimagnetic", "kind_of_order_is_decided_in_this_method": true, "net_moment_μB_per_formula_unit": 0.46, "dimensions_of_bonding": 3, "is_polar": false, "nearest_neighbours_Å": {"Nb–Nb": 2.53, "Nb–Mn": 2.91, "Nb–In": 2.95}, "neighbours": {"Nb": "10 Nb (1 at 2.53, 1 at 2.70 and 8 at 3.21 Å), 2 Mn at 2.91 Å and 2 In at 2.95 Å", "Mn": "12 Nb at 2.91 Å [distorted icosahedron]", "In": "12 Nb at 2.95 Å [icosahedron]"}, "lowest_mixture_of_other_formulas": [{"formula": "Nb3In", "space_group": "P4/mmm", "share_of_atoms": 0.5, "formation_energy_eV_per_atom": -0.085, "structure_is_from": "Alexandria"}, {"formula": "Nb", "share_of_atoms": 0.312}, {"formula": "NbMn2", "space_group": "Ama2", "share_of_atoms": 0.188, "formation_energy_eV_per_atom": -0.037}], "energy_above_that_mixture_meV_per_atom": 9}, "structure": {"cell": {"a": 5.238}, "sites": [["Nb", "6f", 0.2419, 0, 0.5], ["Mn", "1a", 0, 0, 0], ["In", "1b", 0.5, 0.5, 0.5]], "relaxed_in": "r²SCAN", "before_relaxation": {"source": "a calculated one from the Alexandria database", "space_group": "Pm-3", "cell": {"a": 5.235}, "sites": [["Nb", "6f", 0.2413, 0, 0.5], ["Mn", "1a", 0, 0, 0], ["In", "1b", 0.5, 0.5, 0.5]]}}, "notes_on_the_results": {"notes": ["The formation energy is relative to bcc Nb, antiferromagnetic δ-Mn (lower in r²SCAN than its usual form) and tetragonal In."]}, "run_times": {"relaxation_and_ground_state": ["The learned potential PET-OMat, first guess at the structure, which DFT may not use (8 atoms): 10 s on 4 vCPUs (AMD EPYC).", "r²SCAN single point, 5 runs (spin-polarised): from 7 s (8 atoms, 54 k-points) to 18 s (8 atoms, 686 k-points) on 4 vCPUs (AMD EPYC), summing to 54 s.", "r²SCAN single point, 5 runs (spin-polarised): from 9 s (16 atoms, 128 k-points, light settings) to 77 s (32 atoms, 160 k-points) on 16 vCPUs, summing to 2.6 min.", "r²SCAN relaxation, 3 runs (spin-polarised, 5 steps): from 6 s (8 atoms, 250 k-points) to 63 s (32 atoms, 64 k-points) on 16 vCPUs, summing to 91 s.", "r²SCAN single point with band energies (8 atoms, 686 k-points, bands at 100 k-points, spin-polarised): 13 s on 16 vCPUs (AMD EPYC).", "Together these used 74 vCPU-minutes."]}}